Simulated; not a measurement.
{"formula": "VRh5", "space_group": "Cmmm", "property": "Bader charges", "method": {"name": "r²SCAN, with Bader's analysis of the density", "program": "our DFT code", "known_error": "In our tests on over 100 crystals, our DFT code's and VASP's mean charges of an element differed by 0.01 e in the median, and by about 0.3 e at most, in perchlorates, where our DFT code's match a calculation with all the electrons."}, "notes": ["Sites are numbered by element in the order of the structure's list, and are given only where an element's atoms differ by 0.05 e or more.", "A Bader charge is not an oxidation state: in a salt it's usually smaller, and in an alloy it also counts how the atoms share the space.", "Our own script averages the atoms' charges, and gives any maximum of the density on a bond between two like atoms of a non-metal or metalloid to those atoms.", "Electrons between the atoms, as in an electride, count as an atom's unless the density has a maximum there."], "values": {"mean_charges_e": {"V": 1.31, "Rh": -0.26}, "charges_of_unlike_sites_e": {"Rh1": -0.32, "Rh2": -0.24, "Rh3": -0.25}, "mean_basin_volumes_Å3": {"V": 8.9, "Rh": 14.5}}, "structure": {"cell": {"a": 3.786, "b": 11.286, "c": 3.803}, "sites": [["V", "2a", 0, 0, 0], ["Rh", "2c", 0.5, 0, 0.5], ["Rh", "4i", 0, 0.3395, 0], ["Rh", "4j", 0, 0.1642, 0.5]], "relaxed_in": "r²SCAN", "starting_structure": "a calculated one from the Open Quantum Materials Database"}, "ground_state": {"method": "r²SCAN", "program": "our DFT code", "energy_above_hull_meV_per_atom": 0, "magnetic_order": "none"}, "run_times": {"this_property": ["Our DFT code, r²SCAN single point with Bader charges (6 atoms, 972 k-points): 24 s on 4 vCPUs (AMD EPYC)."]}}